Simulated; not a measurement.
{"formula": "Nb2Rh5Pt5", "space_group": "C2/m", "property": "plasma frequency and Fermi velocity", "method": {"name": "r²SCAN", "program": "The DFT code and BoltzTraP2 26.3.1", "known_error": "In our tests on 28 metals, its plasma frequencies missed the measured ones by 13% in the median and were mostly too high, most of all in the magnets Fe and FeSn, at 1.7 and 2.6 times the measured."}, "notes": ["BoltzTraP2 interpolated the bands from 6860 irreducible k-points. The sums over the Fermi surface are at 300 K, without spin–orbit coupling. The plasma frequency is Drude's, unscreened. All electrons are taken to have one mean free path λ, which isn't calculated. Correlations that make electrons heavier are left out."], "structure": {"cell": {"a": 11.652, "b": 3.89, "c": 8.748, "beta": 115.72}, "sites": [["Nb", "4i", 0.0867, 0, 0.7509], ["Rh", "2a", 0, 0, 0], ["Rh", "4i", 0.1674, 0, 0.5003], ["Rh", "4i", 0.2588, 0, 0.2564], ["Pt", "2d", 0, 0.5, 0.5], ["Pt", "4i", 0.3342, 0, 0.9972], ["Pt", "4i", 0.4185, 0, 0.7481]], "relaxed_in": "r²SCAN", "starting_structure": "a calculated one from the Alexandria database"}, "values": {"plasma_frequency_eV": 3.43, "rms_fermi_velocity_1e5_m_per_s": 2.79, "resistivity_times_mean_free_path_1e-16_ohm_m2": 13.2, "lowest_plasma_frequency_eV": 2.98, "highest_plasma_frequency_eV": 3.72, "resistivity_times_mean_free_path_along_best_axis_1e-16_ohm_m2": 10.7, "resistivity_times_mean_free_path_along_worst_axis_1e-16_ohm_m2": 17.3}, "ground_state": {"method": "r²SCAN", "program": "dft", "energy_above_hull_meV_per_atom": 5, "magnetic_order": "none"}, "notes_on_the_results": {"notes": ["The plasma frequency is 3.72 eV along b, 3.54 at 8° from c and 2.98 at 8° from the normal to the bc plane, with a root mean square of 3.43. On their own k-mesh, these sums have 0.86 states per eV and atom at the Fermi level.", "The resistivity times λ is 10.7 × 10⁻¹⁶ Ω m² along b, 13.0 at 7° from c and 17.3 at 7° from the normal to the bc plane, with a harmonic mean of 13.2."]}, "run_times": {"this_property": ["r²SCAN single point with band energies, 18 runs (12 atoms, 240 k-points): from 14 s (bands at 124 k-points) to 40 s (bands at 826 k-points) on 16 vCPUs (AMD EPYC), summing to 7.8 min.", "BoltzTraP2, band interpolation and Boltzmann transport, 4 runs (12 atoms, 9 bands): from 4 s (124 irreducible k-points) to 33 s (2,378 irreducible k-points) on 4 vCPUs (AMD EPYC), summing to 48 s.", "BoltzTraP2, band interpolation and Boltzmann transport (12 atoms, 9 bands, 6,860 irreducible k-points): 1.9 min on 32 vCPUs (Intel Xeon).", "Together these used 3.2 vCPU-hours."]}}